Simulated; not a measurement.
{"formula": "Na2Mg2RuH8", "space_group": "Pbam", "property": "Seebeck coefficient against doping and temperature", "of": {"carriers": "holes"}, "method": {"name": "Boltzmann equation at a constant relaxation time, on r²SCAN's bands with spin–orbit coupling", "program": "The DFT code and BoltzTraP2 26.3.1", "known_error": "In our only tests with gaps over 1 eV in r²SCAN, on three oxides and TiCoSb, whose gaps reach 2.2 eV, it fell short of all 14 measured coefficients, typically by a third. Our checks add no k-points between the lines that a note describes, so a value can occasionally be off by several times what they show, above all where many bands cross near an edge, as in a supercell."}, "notes": ["Each mass is that of one parabolic band with as many holes and the same conductivity or Seebeck coefficient.", "The values without an axis are for grains of all orientations side by side.", "While one sign of carrier conducts, the coefficient depends on how the relaxation time changes with energy, and not on its length. The second set of values has scattering in proportion to the density of states, which in doped crystals missed measurements by more, nearly always falling short, and sometimes had the wrong sign.", "Doping only moves the Fermi level in the static crystal's bands, which is crude at 10²¹ per cm³. Phonon drag and polarons are left out, and whether the crystal can be so doped or so heated isn't calculated.", "The remaining notes are on the crystal's structure and ground state.", "The gap in r²SCAN is typically 20 to 30% too narrow, by our tests."], "caution": "Some of these results are doubtful; see the notes after them.", "structure": {"cell": {"a": 5.337, "b": 11.005, "c": 4.619}, "sites": [["Na", "4g", 0.0016, 0.3595, 0], ["Mg", "4h", 0.041, 0.868, 0.5], ["Ru", "2a", 0, 0, 0], ["H", "4g", 0.0394, 0.847, 0], ["H", "4h", 0.1434, 0.2808, 0.5], ["H", "8i", 0.2264, 0.0137, 0.2528]], "relaxed_in": "r²SCAN", "starting_structure": "a calculated one from the Materials Cloud three-dimensional crystals database, as copied in the data set Massive Atomic Diversity"}, "values": {"net_doping_per_cm3": [1e+18, 1e+19, 1e+20, 1e+21], "seebeck_coefficient_microvolt_per_K": {"300 K": [692, 494, 297, 110], "600 K": [759, 560, 362, 166], "900 K": [801, 603, 405, 208]}, "seebeck_coefficient_with_scattering_by_density_of_states_microvolt_per_K": {"300 K": [650, 452, 255, 65], "600 K": [718, 520, 321, 123], "900 K": [768, 569, 371, 175]}, "seebeck_coefficient_by_axis_microvolt_per_K": {"a": {"300 K": [707, 508, 311, 122], "600 K": [769, 570, 372, 174], "900 K": [809, 610, 412, 215]}, "b": {"300 K": [687, 488, 291, null], "600 K": [753, 554, 356, null], "900 K": [783, 585, 386, 186]}, "c": {"300 K": [691, 493, 295, 108], "600 K": [759, 561, 363, 167], "900 K": [816, 618, 420, 226]}}, "conductivity_over_relaxation_time_1e18_per_ohm_m_s": {"300 K": [0.0053, 0.053, 0.53, 4.6], "600 K": [0.0032, 0.032, 0.32, 2.7], "900 K": [0.002, 0.02, 0.2, 1.8]}, "conductivity_over_relaxation_time_by_axis_1e18_per_ohm_m_s": {"a": {"300 K": [0.0034, 0.034, 0.34, 3.2], "600 K": [0.0022, 0.022, 0.22, 2.0], "900 K": [0.0015, 0.015, 0.15, 1.3]}, "b": {"300 K": [0.0069, 0.069, 0.68, null], "600 K": [0.004, 0.04, 0.39, null], "900 K": [0.0024, 0.024, 0.24, 2.1]}, "c": {"300 K": [0.0057, 0.057, 0.56, 4.8], "600 K": [0.0034, 0.034, 0.33, 2.8], "900 K": [0.0022, 0.022, 0.22, 2.0]}}, "fermi_level_below_the_valence_band_top_eV": {"300 K": [-0.15, -0.09, -0.03, 0.06], "600 K": [-0.36, -0.24, -0.12, 0.01], "900 K": [-0.6, -0.42, -0.24, -0.05]}, "conductivity_mass_in_electron_masses": {"300 K": [5.3, 5.3, 5.4, 6.2], "600 K": [8.8, 8.8, 8.9, 10], "900 K": [14, 14, 14, 16]}, "seebeck_mass_in_electron_masses": {"300 K": [4.7, 4.7, 4.6, 4.1], "600 K": [3.9, 3.9, 3.9, 3.5], "900 K": [3.6, 3.6, 3.6, 3.4]}, "highest_power_factor_over_relaxation_time_1e10_W_per_m_K2_s": {"300 K": 6.7, "600 K": 7.6, "900 K": 7.8}, "doping_at_that_power_factor_per_cm3": {"300 K": 4e+20, "600 K": 7e+20, "900 K": 1e+21}, "seebeck_coefficient_at_that_power_factor_microvolt_per_K": {"300 K": 173, "600 K": 192, "900 K": 208}, "gap_of_these_bands_eV": 3.18}, "ground_state": {"method": "r²SCAN", "program": "dft", "energy_above_hull_meV_per_atom": 0, "magnetic_order": "none"}, "notes_on_the_results": {"notes": ["The holes are so heavy that they may hop rather than move in bands, which the calculation assumes.", "The bands have a gap of 3.18 eV, against a gap of 3.19 eV without spin–orbit coupling.", "Within 0.3 eV of their top, the valence bands have maxima at Γ (one valley).", "The sums count the calculated bands' states within 1.2 eV of the band edges, with BoltzTraP2's limit on the Fermi function's argument (fd._FD_XMAX) set to 60. For the second set, our script finds the mean squared velocity at each energy in bins of 0.005 meV, on up to eight randomly shifted k-meshes.", "BoltzTraP2 interpolated the bands from 310 k-points that symmetry leaves distinct, and misses further points near the edges by about 2 meV. The crystal's lattice planes lie up to 11.0 Å apart, so each k-point near a band edge was put on a line of 12 across the zone, at right angles to those planes. As a check, the sums were repeated with lines of half as many, and with a Fourier series that is smoother from one line to the next, each time with other random shifts. That changes the given tables of Seebeck coefficients and conductivities by 5% or less, with a coefficient's size taken as at least 86 μV/K and at most 500. Any that it changes by over 5%, or doesn't give, is null, as is an axis's coefficient wherever its conductivity is. So is any mass or power factor that rests on one, or itself changes by over 10%, or whose best doping isn't settled.", "The highest power factor is sought among the dopings of 10¹⁷ to 10²¹ per cm³ that give the coefficient the carriers' own sign, and leave the Fermi level within 0.5 eV of the gap. At 900 K it is still rising at one of those limits."]}, "run_times": {"this_property": ["r²SCAN+SOC single point with band energies, 3 runs (26 atoms, 40 k-points): from 17 s (bands at 36 k-points) to 28 s (bands at 105 k-points) on 16 vCPUs (AMD EPYC), summing to 62 s.", "r²SCAN+SOC single point with band energies (26 atoms, 40 k-points, bands at 152 k-points): 66 s on 16 vCPUs (Intel Xeon).", "BoltzTraP2, band interpolation and Boltzmann transport, 3 runs (26 atoms, 12 bands): from 17 s to 19 s (both of those: 310 irreducible k-points) on 4 vCPUs (AMD EPYC), summing to 53 s.", "BoltzTraP2, band interpolation and search for valleys (26 atoms, 12 bands, 164 irreducible k-points): 2 s on 4 vCPUs (AMD EPYC).", "Together these used 38 vCPU-minutes."]}}